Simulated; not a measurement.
{"formula": "Li3LaU2Se6", "space_group": "C2/m", "property": "magnetic ground state among collinear orders", "method": {"name": "r²SCAN", "program": "dft", "known_error": "On compounds of Ce, Yb and the actinides in our tests, it told rightly whether a magnet has a net moment or is an antiferromagnet in 29 of 41, and gave moments to 30 of 43 that have no magnetic order. Its competing phases and elements may have used any of our builds. Put on one zero, their energies agreed within 0.13 meV per atom in nine of ten, but about one magnetic run in fifty ended in another state."}, "notes": ["The moments are spins alone, and a site's is that within a sphere whose radius is about 0.4 of its atom's shortest bond.", "The values with spin–orbit coupling rest on a further run, with no atom moved and the spins started along c. All the others leave it out. A small change in an actinide's spin doesn't show that the coupling matters little.", "A partly filled 5f shell has several states in r²SCAN, and a calculation can end in one that is up to 0.1 eV per atom above the lowest, with another gap and another ranking of the magnetic orders.", "The moments on uranium are the spins alone, without the orbital moment, which opposes the spin and is usually as large or larger. The real moments on uranium, and their order, may be quite different, or they may vanish.", "r²SCAN puts the filled 5f levels of uranium too high and the empty ones too low, so the real gap may be much wider than r²SCAN's."], "caution": "Some of these results are doubtful; see the notes after them.", "structure": {"cell": {"a": 7.304, "b": 12.654, "c": 6.971, "beta": 110.39}, "sites": [["Li", "2a", 0, 0, 0], ["Li", "4g", 0, 0.3297, 0], ["La", "2d", 0, 0.5, 0.5], ["U", "4h", 0, 0.1663, 0.5], ["Se", "4i", 0.2469, 0, 0.7602], ["Se", "8j", 0.2444, 0.1699, 0.2418]], "relaxed_in": "r²SCAN", "starting_structure": "a calculated one from the Alexandria database"}, "values": {"magnetic_order": "ferromagnetic", "kind_of_order_is_decided_in_this_method": false, "net_moment_μB_per_formula_unit": 6.0, "magnetisation_T": 0.23, "site_moments_μB": {"La": 0.06, "U": 2.64}, "with_spin_orbit": {"sizes_of_spin_moments_μB": {"U": 2.5}, "net_spin_moment_μB_per_formula_unit": 5.78}, "without_it_on_the_same_k_points": {"sizes_of_spin_moments_μB": {"U": 2.64}, "net_spin_moment_μB_per_formula_unit": 6.0}}, "ground_state": {"method": "r²SCAN", "program": "dft", "energy_above_hull_meV_per_atom": 29}, "notes_on_the_results": {"notes": ["By their coarse meshes of k-points, the list's energies can be several meV off.", "The magnetic order is undecided, since an order that lay near or below parallel spins in rougher runs has no final run on this structure. The values are for the lowest that has one.", "This is the lowest state found from 13 collinear starts. The list's distances and energies, per U, are from rougher runs with fewer k-points, on the structure to which parallel spins first relaxed. With the two compared states relaxed and with the full k-points, the best other state lies 9.4 meV per U higher. The list leaves out further states, from +0.6 up.", "Parallel spins gain 18.7 meV per U by a distortion that changes the crystal's symmetry, to which an opposed order led. Much of that gain may come from another filling of the f orbitals, and not from the atoms' moves.", "A distortion to a lower symmetry shifts atoms by up to 0.01 Å, which is averaged out in the structure that is given.", "Another order, which lay 9.0 meV per U below parallel spins in the rougher runs, has no final run on this state's structure. So their lead may be smaller."]}}